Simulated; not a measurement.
{"formula": "Al2Se3", "space_group": "Imm2", "property": "refractive index and optical absorption", "method": {"name": "r²SCAN+rVV10 by independent particles, moved to HSE06's gap, without excitons, local fields, phonons or spin–orbit coupling", "program": "dft", "known_error": "In our tests on 54 crystals with direct gaps over 1.2 eV, it missed the refractive index measured below the gap by 3% on average, while Abbe numbers were about a quarter too high, and absorption near the edge was often only half the measured."}, "notes": ["The onsets share the error of HSE06's gap. In our tests on 150 semiconductors to which it gave 1 to 4 eV, HSE06 missed the measured gap by 0.3 eV on average, and was up to about 1 eV too narrow in ionic ones.", "Coordinates of k are in the reciprocal axes of the conventional cell.", "The remaining notes are on the crystal's structure and ground state.", "The gap in r²SCAN+rVV10 is typically 20 to 30% too narrow, by our tests."], "caution": "The crystal's structure or ground state is in some doubt; see the notes after the results.", "values": {"refractive_index_at_long_wavelengths": 2.36, "electronic_permittivity": 5.55, "refractive_index_at_589_nm": 2.47, "refractive_index_at_589_nm_by_polarisation": {"along a": 2.43, "along b": 2.48, "along c": 2.49}, "birefringence_at_long_wavelengths": 0.053, "birefringence_at_589_nm": 0.054, "abbe_number": null, "onset_of_direct_absorption_at_1_per_μm_eV": 3.22, "onset_above_band_gap_eV": 0.85, "onset_of_direct_absorption_at_10_per_μm_eV": 4.47, "direct_absorption_at_589_nm_per_μm": 0, "efficiency_of_an_ideal_solar_cell_0.5_μm_thick_by_direct_absorption_percent": 3.7}, "structure": {"cell": {"a": 3.834, "b": 11.582, "c": 5.579}, "sites": [["Al", "4d", 0, 0.1594, 0], ["Se", "2a", 0, 0, 0.25], ["Se", "4d", 0, 0.337, 0.2312]], "relaxed_in": "r²SCAN+rVV10", "starting_structure": "a guess, made by putting other elements into another crystal's structure, and relaxing or resizing it with learned potentials"}, "ground_state": {"method": "r²SCAN+rVV10", "program": "dft", "energy_above_hull_meV_per_atom": 9, "magnetic_order": "none"}, "notes_on_the_results": {"notes": ["Every transition is moved up by 0.47 eV, which makes the least direct gap 2.38 eV, as in HSE06. That is also its band gap.", "The transition across r²SCAN+rVV10's least direct gap, at the zone-boundary point k = (0, 1, 0), is forbidden or nearly so: its Kane energy 2|p|²/m is under 0.01 eV. The first transition at that point whose mean Kane energy is 1 eV or more lies 2.15 eV higher.", "Direct absorption that is under 1 per μm, but can still matter in a thick piece, begins at the least direct gap of 2.38 eV.", "Some polarisation reaches 1 per μm at 2.78 eV, and at 3.88 eV all of them do, a spread of 1.09 eV. By axis, it is first reached at 2.78 eV along a, 3.88 eV along b and 3.73 eV along c. In between, the strongest absorption falls back to 1.8 per μm, at 3.13 eV.", "Up to 9 eV, the mean ε₂, smoothed by 0.1 eV, has peaks of 12 at 5.7 eV and 11 at 7.0 eV.", "The mean index rises by 0.0933 from 656 to 486 nm, for an Abbe number of 15.8, which doesn't count, since the crystal absorbs at or near those wavelengths.", "Sunlight (AM1.5G) offers 7.8 mA/cm² above the band gap of 2.38 eV, of which a film 500 nm thick on a mirror, with no reflection at its front, absorbs 2.0. With only the radiative loss of a perfect absorber with that gap, a film's efficiency would be 3.7%.", "The remaining notes are on the crystal's structure and ground state.", "The crystal lies 9 meV per atom above another structure of this formula, one built by analogy with a form of GaCrSe₃, in space group Pnma."]}, "run_times": {"this_property": ["HSE06 single point (5 atoms, 72 k-points): 9 s on 16 vCPUs (AMD EPYC).", "r²SCAN+rVV10 single point with independent-particle optics (5 atoms, 128 k-points, 51 bands, k·p interpolation between the k-points): 28 s on 4 vCPUs (AMD EPYC).", "r²SCAN+rVV10 single point with independent-particle optics (5 atoms, 128 k-points, 1 k-point for the optics, 10 empty bands): 18 s on 4 vCPUs (AMD EPYC).", "Together these used 5.5 vCPU-minutes."]}}